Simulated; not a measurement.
{"series": "Ions by the loss of NH2 from SiH(NH2)ₙ, in the gas", "what_changes": "the number of NH2 ligands, n", "about": "These values are gathered from the members' own records, and the series may have further members that aren't given here. A pair of members is compared in the methods that have both. The methods disagree on it if two put it in opposite orders, each by more than any stated margin, and it's otherwise too close to tell if one is within that margin. Signs are counted likewise. A percentage is null where the mean size is within the margin. Agreement between methods doesn't show that they're right.", "quantities": [{"quantity": "the threshold at 0 K of dissociative attachment, with the electron on what is lost, in eV", "methods_and_checks": ["A threshold is the least energy that an electron has to bring for the parts at rest, with no barrier or resonance calculated, and a negative one means that the step gives out energy. Single points in PySCF, in a triple-zeta basis with diffuse functions (quadruple zeta for CCSD(T)), on ωB97X-D3(BJ) structures, with a shared spin–orbit shift and, unless the value is vertical, zero-point energy. A member may never have been made. Each ion has the lowest form that any start reached. Other isomers weren't searched for, and may lie lower. Thresholds of attachment aren't checked against measurements."], "members": [{"member": "e⁻ + SiH(NH2) → SiH + NH2⁻", "ωB97M-V": 3.91, "PBE0-D3(BJ)": 3.86, "r²SCAN-D4": 3.82, "B2GP-PLYP-D3(BJ)": 3.82, "CCSD(T)": 3.77}, {"member": "e⁻ + SiH(NH2)2 → SiH(NH2) + NH2⁻", "ωB97M-V": 1.99, "PBE0-D3(BJ)": 2.33, "r²SCAN-D4": 2.37, "B2GP-PLYP-D3(BJ)": 2.16, "CCSD(T)": 2.01}, {"member": "e⁻ + SiH(NH2)3 → SiH(NH2)2 + NH2⁻", "ωB97M-V": 4.12, "PBE0-D3(BJ)": 3.99, "r²SCAN-D4": 3.89, "B2GP-PLYP-D3(BJ)": 4.03, "CCSD(T)": 4.03}], "agreement": {"margin": 0.05, "all methods": {"on_each_member's_sign": {"agree": 3, "disagree": 0}, "on_each_pair's_order": {"agree": 3, "disagree": 0}}, "PBE0-D3(BJ) against ωB97M-V": {"on_each_member's_sign": {"agree": 3, "disagree": 0}, "on_each_pair's_order": {"agree": 3, "disagree": 0}, "mean_difference": 0.0533, "mean_absolute_difference_as_percent_of_the_mean_size": 5.2, "mean_absolute_difference_in_changes_between_members_as_percent_of_their_mean_size": 22.1}, "r²SCAN-D4 against ωB97M-V": {"on_each_member's_sign": {"agree": 3, "disagree": 0}, "on_each_pair's_order": {"agree": 3, "disagree": 0}, "mean_difference": 0.02, "mean_absolute_difference_as_percent_of_the_mean_size": 7.0, "mean_absolute_difference_in_changes_between_members_as_percent_of_their_mean_size": 28.6}, "B2GP-PLYP-D3(BJ) against ωB97M-V": {"on_each_member's_sign": {"agree": 3, "disagree": 0}, "on_each_pair's_order": {"agree": 3, "disagree": 0}, "mean_difference": -0.00333, "mean_absolute_difference_as_percent_of_the_mean_size": 3.5, "mean_absolute_difference_in_changes_between_members_as_percent_of_their_mean_size": 12.2}, "CCSD(T) against ωB97M-V": {"on_each_member's_sign": {"agree": 3, "disagree": 0}, "on_each_pair's_order": {"agree": 3, "disagree": 0}, "mean_difference": -0.07, "mean_absolute_difference_as_percent_of_the_mean_size": 2.5, "mean_absolute_difference_in_changes_between_members_as_percent_of_their_mean_size": 7.5}}}, {"quantity": "the threshold at 0 K of dissociative ionisation, in eV", "methods_and_checks": ["A threshold is the least energy that an electron has to bring for the parts at rest, with no barrier or resonance calculated, and a negative one means that the step gives out energy. Single points in PySCF, in a triple-zeta basis with diffuse functions (quadruple zeta for CCSD(T)), on ωB97X-D3(BJ) structures, with a shared spin–orbit shift and, unless the value is vertical, zero-point energy. A member may never have been made. Each ion has the lowest form that any start reached. Other isomers weren't searched for, and may lie lower. The check that follows covers only the members that are marked as within it. On 16 measured thresholds of dissociative ionisation (of halomethanes, three hydrides and three carbonyls), ωB97M-V is off by a mean of 0.25 eV (2.1%), which passes the limit of 3% that was set beforehand, as do its trends."], "members": [{"member": "e⁻ + SiH(NH2) → SiH⁺ + NH2 + 2 e⁻", "ωB97M-V": 12.31, "PBE0-D3(BJ)": 12.48, "r²SCAN-D4": 12.55, "B2GP-PLYP-D3(BJ)": 12.33, "CCSD(T)": 12.41}, {"member": "e⁻ + SiH(NH2)2 → SiH(NH2)⁺ + NH2 + 2 e⁻", "ωB97M-V": 11.14, "PBE0-D3(BJ)": 11.2, "r²SCAN-D4": 11.13, "B2GP-PLYP-D3(BJ)": 11.14, "CCSD(T)": 11.22}, {"member": "e⁻ + SiH(NH2)3 → SiH(NH2)2⁺ + NH2 + 2 e⁻", "ωB97M-V": 10.52, "PBE0-D3(BJ)": 10.46, "r²SCAN-D4": 10.39, "B2GP-PLYP-D3(BJ)": 10.48, "CCSD(T)": 10.59}], "agreement": {"margin": 0.05, "all methods": {"on_each_member's_sign": {"agree": 3, "disagree": 0}, "on_each_pair's_order": {"agree": 3, "disagree": 0}}, "PBE0-D3(BJ) against ωB97M-V": {"on_each_member's_sign": {"agree": 3, "disagree": 0}, "on_each_pair's_order": {"agree": 3, "disagree": 0}, "mean_difference": 0.0567, "mean_absolute_difference_as_percent_of_the_mean_size": 0.9, "mean_absolute_difference_in_changes_between_members_as_percent_of_their_mean_size": 12.8}, "r²SCAN-D4 against ωB97M-V": {"on_each_member's_sign": {"agree": 3, "disagree": 0}, "on_each_pair's_order": {"agree": 3, "disagree": 0}, "mean_difference": 0.0333, "mean_absolute_difference_as_percent_of_the_mean_size": 1.1, "mean_absolute_difference_in_changes_between_members_as_percent_of_their_mean_size": 20.7}, "B2GP-PLYP-D3(BJ) against ωB97M-V": {"on_each_member's_sign": {"agree": 3, "disagree": 0}, "on_each_pair's_order": {"agree": 3, "disagree": 0}, "mean_difference": -0.00667, "mean_absolute_difference_as_percent_of_the_mean_size": 0.2, "mean_absolute_difference_in_changes_between_members_as_percent_of_their_mean_size": 3.4}, "CCSD(T) against ωB97M-V": {"on_each_member's_sign": {"agree": 3, "disagree": 0}, "on_each_pair's_order": {"agree": 3, "disagree": 0}, "mean_difference": 0.0833, "mean_absolute_difference_as_percent_of_the_mean_size": 0.7, "mean_absolute_difference_in_changes_between_members_as_percent_of_their_mean_size": 1.7}}}, {"quantity": "the threshold at 0 K of dissociative attachment, with the electron on what remains, in eV", "methods_and_checks": ["A threshold is the least energy that an electron has to bring for the parts at rest, with no barrier or resonance calculated, and a negative one means that the step gives out energy. Single points in PySCF, in a triple-zeta basis with diffuse functions (quadruple zeta for CCSD(T)), on ωB97X-D3(BJ) structures, with a shared spin–orbit shift and, unless the value is vertical, zero-point energy. A member may never have been made. Each ion has the lowest form that any start reached. Other isomers weren't searched for, and may lie lower. Thresholds of attachment aren't checked against measurements."], "members": [{"member": "e⁻ + SiH(NH2) → SiH⁻ + NH2", "ωB97M-V": 3.45, "PBE0-D3(BJ)": 3.06, "r²SCAN-D4": 2.89, "B2GP-PLYP-D3(BJ)": 3.32, "CCSD(T)": 3.25}, {"member": "e⁻ + SiH(NH2)2 → SiH(NH2)⁻ + NH2", "ωB97M-V": 2.82, "PBE0-D3(BJ)": 2.8, "r²SCAN-D4": 2.75, "B2GP-PLYP-D3(BJ)": 2.91, "CCSD(T)": 2.8}, {"member": "e⁻ + SiH(NH2)3 → SiH(NH2)2⁻ + NH2", "ωB97M-V": 3.92, "PBE0-D3(BJ)": 3.86, "r²SCAN-D4": 3.82, "B2GP-PLYP-D3(BJ)": 3.98, "CCSD(T)": 3.92}], "agreement": {"margin": 0.05, "all methods": {"on_each_member's_sign": {"agree": 3, "disagree": 0}, "on_each_pair's_order": {"agree": 3, "disagree": 0}}, "PBE0-D3(BJ) against ωB97M-V": {"on_each_member's_sign": {"agree": 3, "disagree": 0}, "on_each_pair's_order": {"agree": 3, "disagree": 0}, "mean_difference": -0.157, "mean_absolute_difference_as_percent_of_the_mean_size": 4.6, "mean_absolute_difference_in_changes_between_members_as_percent_of_their_mean_size": 33.6}, "r²SCAN-D4 against ωB97M-V": {"on_each_member's_sign": {"agree": 3, "disagree": 0}, "on_each_pair's_order": {"agree": 3, "disagree": 0}, "mean_difference": -0.243, "mean_absolute_difference_as_percent_of_the_mean_size": 7.2, "mean_absolute_difference_in_changes_between_members_as_percent_of_their_mean_size": 44.5}, "B2GP-PLYP-D3(BJ) against ωB97M-V": {"on_each_member's_sign": {"agree": 3, "disagree": 0}, "on_each_pair's_order": {"agree": 3, "disagree": 0}, "mean_difference": 0.00667, "mean_absolute_difference_as_percent_of_the_mean_size": 2.7, "mean_absolute_difference_in_changes_between_members_as_percent_of_their_mean_size": 20.0}, "CCSD(T) against ωB97M-V": {"on_each_member's_sign": {"agree": 3, "disagree": 0}, "on_each_pair's_order": {"agree": 3, "disagree": 0}, "mean_difference": -0.0733, "mean_absolute_difference_as_percent_of_the_mean_size": 2.2, "mean_absolute_difference_in_changes_between_members_as_percent_of_their_mean_size": 18.2}}}]}